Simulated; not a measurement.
{"formula": "MoSeI", "space_group": "F-43m", "property": "refractive index and optical absorption", "method": {"name": "r²SCAN by independent particles, moved to HSE06's gap, without excitons, local fields, phonons or spin–orbit coupling", "program": "dft", "known_error": "In our tests on 54 crystals with direct gaps over 1.2 eV, it missed the refractive index measured below the gap by 3% on average, while Abbe numbers were about a quarter too high, and absorption near the edge was often only half the measured."}, "notes": ["If p, d or f levels of I form a band edge, spin–orbit coupling mixes them, which can brighten a weak or forbidden transition, though not one that parity forbids.", "The onsets share the error of HSE06's gap. We have no test on such crystals, and in our tests on other compounds of early transition metals HSE06 was usually wider than the measured gap, mostly an edge of absorption, by 0.4 to 1.0 eV.", "The remaining notes are on the crystal's structure and ground state.", "The gap in r²SCAN is typically 20 to 30% too narrow, by our tests."], "caution": "Some of these results are doubtful; see the notes after them.", "values": {"refractive_index_at_long_wavelengths": 3.13, "electronic_permittivity": 9.78, "refractive_index_at_589_nm": 3.79, "abbe_number": null, "onset_of_direct_absorption_at_1_per_μm_eV": 2.07, "onset_above_band_gap_eV": 0.34, "onset_of_direct_absorption_at_10_per_μm_eV": 2.35, "direct_absorption_at_589_nm_per_μm": 1.8, "efficiency_of_an_ideal_solar_cell_0.5_μm_thick_by_direct_absorption_percent": 18.8}, "structure": {"cell": {"a": 10.616}, "sites": [["Mo", "16e", 0.0945, 0.0945, 0.0945], ["Se", "16e", 0.8678, 0.8678, 0.8678], ["I", "16e", 0.3724, 0.3724, 0.3724]], "relaxed_in": "r²SCAN", "starting_structure": "a calculated one from the Open Quantum Materials Database"}, "ground_state": {"method": "r²SCAN", "program": "dft", "energy_above_hull_meV_per_atom": 19, "magnetic_order": "none"}, "notes_on_the_results": {"notes": ["Every transition is moved up by 0.66 eV, which makes the least direct gap 1.83 eV, as in HSE06. The band gap in HSE06 is 1.72 eV, and without phonons nothing is absorbed between the two.", "The transition across r²SCAN's least direct gap, at X, is forbidden or nearly so: its Kane energy 2|p|²/m is under 0.01 eV. The first transition at that point whose mean Kane energy is 1 eV or more lies 1.32 eV higher.", "Up to 9 eV, the mean ε₂, smoothed by 0.1 eV, has peaks of 12 at 3.2 eV, 12 at 4.2 eV, 12 at 4.8 eV and 13 at 5.8 eV.", "Light of 589 nm lies above the direct gap, so the index there is the real part of a complex one, which we haven't tested and which can change fast with the wavelength. The index rises by 0.3197 from 656 to 486 nm, for an Abbe number of 8.7, which doesn't count, since the crystal absorbs at or near those wavelengths.", "Sunlight (AM1.5G) offers 21.9 mA/cm² above the band gap of 1.72 eV, of which a film 500 nm thick on a mirror, with no reflection at its front, absorbs 14.4 by direct transitions. With only the radiative loss of a perfect absorber with that gap, a film's efficiency would be 18.8%.", "Spin–orbit coupling, which is left out, narrows the least direct gap by 0.07 eV, and may move the onsets by as much."]}, "run_times": {"this_property": ["HSE06 single point (12 atoms, 4×4×4 k-mesh): 36 s on 16 vCPUs (Intel Xeon).", "r²SCAN single point with independent-particle optics (12 atoms, 4×4×4 k-mesh, 169 bands, k·p interpolation between the k-points): 60 s on 4 vCPUs (Intel Xeon).", "r²SCAN single point with independent-particle optics (12 atoms, 4×4×4 k-mesh, 1 k-point for the optics, 39 empty bands): 31 s on 4 vCPUs (Intel Xeon).", "Together these used 16 vCPU-minutes."]}}